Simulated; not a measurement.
{"material": "amorphous As₁₂Se₈₈", "nominal_atomic_percent": {"As": 12.0, "Se": 88.0}, "how_its_cells_were_made": "A learned potential (a NEP) cooled 6 melts of about 100 atoms (starting temperature 1200 K) at 0.7 K/ps, under 0.3 GPa, and another, PET-MAD, annealed them. VASP, in r²SCAN+rVV10 without spin, then relaxed each glass's atoms and volume at 0 K. The melts were cooled under a load, which was chosen to bring six trial glasses near their measured densities. So fast a quench leaves more disorder than a real glass has, and the composition may really crystallise or unmix.", "cell": "Number 4 of 6. One cell's values scatter about the glass's.", "atoms_in_the_cell": {"As": 12, "Se": 88}, "structure": {"method": "A learned potential's quench, last relaxed in r²SCAN+rVV10 by our DFT code.", "cubic_cell_side_angstrom": 14.547, "positions_angstrom": {"As": [[12.08, 4.57, 1.11], [6.82, 2.97, 8.65], [11.71, 12.86, 3.03], [9.57, 5.93, 13.51], [0.06, 9.33, 12.38], [12.92, 2.0, 3.16], [9.03, 9.03, 3.39], [2.21, 5.46, 12.1], [3.41, 2.24, 7.5], [0.46, 0.3, 7.35], [11.39, 11.6, 13.06], [4.86, 8.66, 1.93]], "Se": [[4.75, 4.42, 1.41], [4.69, 5.38, 9.06], [14.48, 3.81, 6.46], [13.7, 14.33, 12.98], [1.07, 8.56, 1.41], [1.24, 11.14, 7.96], [6.49, 11.79, 8.55], [4.09, 10.99, 1.91], [1.87, 1.9, 12.61], [5.96, 6.91, 5.21], [8.83, 9.86, 10.63], [8.3, 10.11, 8.42], [9.93, 4.73, 7.97], [9.08, 12.72, 1.15], [2.11, 11.49, 10.12], [5.73, 4.46, 7.12], [5.0, 11.06, 6.98], [7.25, 6.06, 14.21], [11.98, 7.75, 1.76], [3.13, 13.54, 14.26], [11.13, 0.55, 2.41], [0.25, 6.62, 0.38], [13.79, 2.84, 1.09], [1.9, 5.04, 14.48], [2.94, 6.07, 4.2], [5.86, 8.98, 4.12], [2.72, 1.25, 0.17], [3.68, 3.95, 3.49], [10.32, 13.16, 7.73], [6.68, 9.6, 0.61], [12.66, 4.01, 11.71], [11.91, 1.29, 13.27], [5.44, 1.01, 8.3], [11.36, 9.67, 2.94], [4.2, 6.81, 12.3], [8.62, 6.61, 8.07], [14.34, 3.23, 10.25], [10.19, 3.73, 14.28], [8.94, 11.11, 4.66], [14.01, 11.06, 5.08], [9.93, 0.06, 13.15], [1.45, 10.11, 14.19], [9.53, 10.74, 14.37], [3.32, 11.78, 3.99], [13.39, 8.32, 9.1], [0.56, 6.05, 3.89], [12.18, 9.86, 5.97], [12.33, 9.33, 13.22], [2.47, 5.59, 8.49], [8.94, 0.62, 11.07], [2.45, 7.97, 7.83], [11.57, 7.15, 10.13], [13.18, 11.96, 1.3], [10.42, 11.67, 10.85], [13.09, 3.2, 8.17], [7.63, 6.32, 10.33], [9.59, 7.4, 5.1], [5.43, 14.37, 11.52], [5.27, 12.58, 5.06], [13.38, 13.3, 4.78], [5.38, 13.25, 13.61], [7.66, 12.09, 2.93], [7.69, 0.07, 6.21], [2.76, 1.1, 5.57], [5.52, 0.76, 3.09], [6.95, 1.58, 11.85], [12.74, 6.35, 12.0], [1.86, 1.22, 9.08], [14.3, 6.19, 6.06], [9.08, 4.82, 11.27], [6.82, 1.39, 1.22], [8.77, 2.73, 7.19], [7.01, 8.22, 13.28], [13.7, 13.59, 9.06], [9.97, 6.66, 1.72], [4.2, 8.76, 9.12], [14.43, 13.83, 0.62], [3.47, 3.41, 11.77], [10.04, 14.2, 5.65], [6.96, 3.69, 1.76], [7.91, 5.94, 4.34], [6.89, 1.73, 4.78], [11.63, 0.11, 9.02], [12.21, 10.19, 8.32], [3.4, 8.84, 11.35], [11.39, 3.89, 3.3], [0.24, 11.6, 11.54], [2.08, 13.12, 6.81]]}}, "density": {"method": "The volume that VASP's r²SCAN+rVV10 gave after the learned potential's quench.", "known_error": "It was about 4% under the measured density in 32 chalcogenide glasses and films.", "g_per_cm3": 4.23}, "thermal_conductivity": {"method": "Calculated by the harmonic theory of Allen and Feldman, in r²SCAN+rVV10 without spin, by our plane-wave PAW DFT code. That relaxed the cell's atoms again at its volume, to 0.003 eV/Å, and found its force constants by perturbation theory, at 300 eV and Γ. They were interpolated to 4×4×4 wavevectors. The long-ranged forces of the Born charges are left out in this cell, where the filled and empty levels at that k-point, which may be a defect's, lie within 0.5 eV, and the levels there are smeared by 0.05 eV. A mode's diffusivity sums its couplings to the others by the heat flux, and we gave that sum's delta function a Gaussian's standard deviation of 0.34 meV, which is four spacings of the lower half of the modes. The modes have Bose–Einstein statistics, and the structure is frozen at every temperature. Anharmonicity, the long free paths of sound waves, any electrons' heat and a film's interfaces are left out.", "known_error": "It usually reads low, and it failed its check on changes. For about 35 chalcogenide glasses and films at room temperature, it gave a median of about 0.75 of the measured value, and 0.6 to 1.15 for eight in ten. Most bulk selenides read about 0.7, as did Ge₂Sb₂Te₅, the best-measured film, while one laboratory's films and two Te-rich glasses mostly read high. It followed the changes among bulk Ge–Ga–Se glasses, but among like tellurides it did worse than assuming none. Other temperatures are unchecked, and many such glasses soften or crystallise below 600 K.", "at_300_k_w_per_m_k": 0.139, "along_x_y_and_z_at_300_k_w_per_m_k": [0.13, 0.148, 0.138], "by_temperature_w_per_m_k": {"100 K": 0.128, "150 K": 0.134, "200 K": 0.137, "250 K": 0.138, "300 K": 0.139, "400 K": 0.14, "500 K": 0.14, "600 K": 0.14}}, "run_times": ["r²SCAN+rVV10 relaxation, perturbation theory and Allen–Feldman sums in our DFT code (100 atoms): 1,281 s on 16 vCPUs (AMD EPYC)."]}